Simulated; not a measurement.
{"formula": "LaNbNi10", "space_group": "Pmmm", "property": "relaxed structure and formation energy", "method": {"name": "r²SCAN", "program": "dft", "known_error": "On magnetic metals in our tests, it missed measured formation enthalpies by 0.08 eV per atom and volumes by 2% on average. Its competing phases and elements may have used any of our builds. Put on one zero, their energies agreed within 0.13 meV per atom in nine of ten, but about one magnetic run in fifty ended in another state."}, "notes": ["A learned potential took the relaxation's first steps, and DFT finished it. No distortion of lower symmetry was looked for, except any that an order of spins or orbitals brings, so the crystal may be unstable against one.", "The hull is built from a list of measured and predicted phases of these elements, in the same method. Most of those were relaxed by a learned potential and then loosely by DFT, which in a few left the potential's cell as it was.", "In our tests the cohesive energies of 22 transition metals missed by 0.4 eV per atom on average, and a compound carries its elements' errors in proportion.", "The states at the Fermi level are averaged over about 0.1 eV.", "A label such as Ni1 counts that element's sites, in the structure's order.", "Our list of phases has no other structure of this formula, so none was compared.", "r²SCAN can give a metal moments that are too large, or that the real one lacks, and can choose the wrong order."], "values": {"formation_energy_eV_per_atom": -0.117, "energy_above_hull_meV_per_atom": 94, "cohesive_energy_eV_per_atom": 4.86, "band_gap_eV": 0.0, "states_at_fermi_level_per_eV_per_atom": 0.77, "unenhanced_sommerfeld_coefficient_mJ_per_K2_per_mol_of_atoms": 1.81, "density_g_per_cm3": 8.72, "volume_Å3_per_atom": 12.99, "magnetic_order": "ferromagnetic", "kind_of_order_is_decided_in_this_method": true, "net_moment_μB_per_formula_unit": 3.0, "dimensions_of_bonding": 3, "is_polar": false, "nearest_neighbours_Å": {"Ni–Ni": 2.3, "Nb–Ni": 2.59, "La–Ni": 2.85}, "neighbours": {"La": "18 Ni at 2.85 to 3.21 Å and 2 La at 3.93 Å", "Nb": "18 Ni at 2.59 to 3.09 Å", "Ni1": "8 Ni (4 at 2.30 and 4 at 2.35 Å) and 4 Nb at 3.09 Å [distorted icosahedron]", "Ni2": "8 Ni (4 at 2.50 and 4 at 2.52 Å) and 4 La at 3.09 Å [distorted icosahedron]", "Ni3": "9 Ni at 2.35 to 2.72 Å, 2 Nb at 2.70 Å and 1 La at 2.88 Å", "Ni4": "8 Ni (4 at 2.37, 2 at 2.52 and 2 at 2.72 Å), 1 Nb at 2.59 Å and 2 La at 2.85 Å", "Ni5": "8 Ni at 2.30 to 2.50 Å, 2 Nb at 3.00 Å and 2 La at 3.21 Å [icosahedron]"}, "shortest_distances_of_other_pairs_Å": {"Nb–Nb": 3.93}, "lowest_mixture_of_other_formulas": [{"formula": "LaNi5", "space_group": "P6/mmm", "share_of_atoms": 0.5, "formation_energy_eV_per_atom": -0.235, "structure_is_from": "the Materials Project"}, {"formula": "NbNi3", "space_group": "Pmmn", "share_of_atoms": 0.333, "formation_energy_eV_per_atom": -0.281, "structure_is_from": "the Materials Project"}, {"formula": "Ni", "share_of_atoms": 0.167}], "energy_above_that_mixture_meV_per_atom": 94}, "structure": {"cell": {"a": 3.934, "b": 4.759, "c": 8.328}, "sites": [["La", "1a", 0, 0, 0], ["Nb", "1g", 0, 0.5, 0.5], ["Ni", "1d", 0.5, 0, 0.5], ["Ni", "1f", 0.5, 0.5, 0], ["Ni", "2q", 0, 0, 0.3461], ["Ni", "2r", 0, 0.5, 0.1885], ["Ni", "4v", 0.5, 0.2586, 0.2662]], "relaxed_in": "r²SCAN", "before_relaxation": {"source": "a calculated one from the Alexandria database", "space_group": "Pmmm", "cell": {"a": 3.98, "b": 4.805, "c": 8.394}, "sites": [["La", "1a", 0, 0, 0], ["Nb", "1g", 0, 0.5, 0.5], ["Ni", "1d", 0.5, 0, 0.5], ["Ni", "1f", 0.5, 0.5, 0], ["Ni", "2q", 0, 0, 0.3459], ["Ni", "2r", 0, 0.5, 0.1876], ["Ni", "4v", 0.5, 0.2584, 0.2653]]}}, "notes_on_the_results": {"notes": ["The formation energy is relative to double hcp La, bcc Nb and ferromagnetic fcc Ni."]}, "run_times": {"relaxation_and_ground_state": ["The learned potential PET-OMat, first guess at the structure, which DFT may not use (12 atoms): 9 s on 4 vCPUs (Intel Xeon).", "r²SCAN single point, 3 runs (12 atoms): from 12 s (280 k-points, light settings) to 55 s (576 k-points) on 4 vCPUs (Intel Xeon), summing to 1.8 min.", "r²SCAN single point, 11 runs (12 atoms, spin-polarised): from 6 s (280 k-points, light settings) to 40 s (576 k-points) on 16 vCPUs, summing to 3.1 min.", "r²SCAN relaxation, 2 runs (12 atoms, 252 k-points): 15 s (7 steps) and 26 s (spin-polarised, 5 steps) on 16 vCPUs (Intel Xeon).", "r²SCAN single point with band energies (12 atoms, 576 k-points, bands at 254 k-points, spin-polarised): 45 s on 16 vCPUs (Intel Xeon).", "Together these used 81 vCPU-minutes."]}}